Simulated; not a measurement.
{"formula": "Hf5Co2", "space_group": "C2/c", "property": "relaxed structure and formation energy", "method": {"name": "r²SCAN", "program": "dft", "known_error": "On alloys and other crystals with few anions or none in our tests, it missed measured formation enthalpies by 0.05 eV per atom and volumes by 1.5% on average. Its competing phases and elements may have used any of our builds. Put on one zero, their energies agreed within 0.13 meV per atom in nine of ten, but about one magnetic run in fifty ended in another state."}, "notes": ["A learned potential took the relaxation's first steps, and DFT finished it. No distortion of lower symmetry was looked for, except any that an order of spins or orbitals brings, so the crystal may be unstable against one.", "The values with spin–orbit coupling rest on a further run, with no atom moved. All the others leave it out.", "The hull is built from a list of measured and predicted phases of these elements, in the same method. Most of those were relaxed by a learned potential and then loosely by DFT, which in a few left the potential's cell as it was.", "In our tests the cohesive energies of 22 transition metals missed by 0.4 eV per atom on average, and a compound carries its elements' errors in proportion.", "The states at the Fermi level are averaged over about 0.1 eV.", "A label such as Hf1 counts that element's sites, in the structure's order.", "The formation energy is relative to hcp Hf and ferromagnetic fcc Co (lower in r²SCAN than its usual form).", "Our list of phases has no other structure of this formula, so none was compared.", "r²SCAN puts the magnetic metals Cr, Fe and Co too low in energy beside many of their compounds, so one that has been made can seem unstable, most of all where that element is among its competing phases. In our tests, the formation energies of CoSb, Co₂P, Zr₂Co, HfCo₂, FeGe, FeSi and Cr₃Si lay about 0.1 to 0.2 eV per atom above measured ones, but those of Pt's alloys with Cr or Fe (CrPt₃, FePt, FePt₃ and Fe₃Pt) lay about as far below."], "structure": {"cell": {"a": 14.748, "b": 5.828, "c": 6.202, "beta": 95.34}, "sites": [["Hf", "4e", 0, 0.0619, 0.25], ["Hf", "8f", 0.0934, 0.3882, 0.9269], ["Hf", "8f", 0.2198, 0.0644, 0.3046], ["Co", "8f", 0.1111, 0.2073, 0.5639]], "relaxed_in": "r²SCAN", "before_relaxation": {"source": "a calculated one from the Open Quantum Materials Database", "space_group": "C2/c", "cell": {"a": 14.802, "b": 5.825, "c": 6.224, "beta": 95.91}, "sites": [["Hf", "4e", 0, 0.0666, 0.25], ["Hf", "8f", 0.0936, 0.3909, 0.9266], ["Hf", "8f", 0.2196, 0.0681, 0.3058], ["Co", "8f", 0.1111, 0.203, 0.5688]]}}, "values": {"formation_energy_eV_per_atom": -0.158, "energy_above_hull_meV_per_atom": 78, "cohesive_energy_eV_per_atom": 6.05, "band_gap_eV": 0.0, "states_at_fermi_level_per_eV_per_atom": 0.75, "unenhanced_sommerfeld_coefficient_mJ_per_K2_per_mol_of_atoms": 1.78, "density_g_per_cm3": 12.64, "volume_Å3_per_atom": 18.96, "magnetic_order": "none", "formation_energy_with_spin_orbit_eV_per_atom": -0.166, "band_gap_with_spin_orbit_eV": 0.0, "states_at_fermi_level_with_spin_orbit_per_eV_per_atom": 0.73, "dimensions_of_bonding": 3, "is_polar": false, "nearest_neighbours_Å": {"Hf–Co": 2.51}, "neighbours": {"Hf1": "4 Co (2 at 2.57 and 2 at 2.61 Å) and 10 Hf (8 at 3.11 to 3.23 and 2 at 3.62 Å)", "Hf2": "4 Co (2 at 2.51 to 2.52 and 2 at 3.20 to 3.58 Å, the nearest two 133° apart) and 11 Hf at 3.11 to 3.62 Å", "Hf3": "3 Co (1 at 2.52, 1 at 2.62 and 1 at 2.88 Å) and 10 Hf at 3.14 to 3.42 Å", "Co": "8 Hf at 2.51 to 3.20 Å"}, "shortest_distances_of_other_pairs_Å": {"Co–Co": 3.93}, "lowest_mixture_of_other_formulas": [{"formula": "HfCo", "space_group": "Pm-3m", "share_of_atoms": 0.571, "formation_energy_eV_per_atom": -0.412, "structure_is_from": "the Materials Project"}, {"formula": "Hf", "share_of_atoms": 0.429}], "energy_above_that_mixture_meV_per_atom": 78}, "notes_on_the_results": {"notes": ["The relaxed crystal is itself among the listed phases, one from OQMD.", "No lower state came from starting with parallel or opposed spins."]}, "run_times": {"relaxation_and_ground_state": ["The learned potential PET-OMat, first guess at the structure, which DFT may not use (14 atoms): 15 s on 4 vCPUs (AMD EPYC).", "r²SCAN single point (14 atoms, 36 k-points, spin-polarised): 47 s on 4 vCPUs (Intel Xeon).", "r²SCAN single point, 10 runs: from 13 s (14 atoms, 192 k-points, light settings) to 98 s (28 atoms, 96 k-points, spin-polarised, light settings) on 16 vCPUs, summing to 7.1 min.", "r²SCAN relaxation (14 atoms, 162 k-points, 7 steps): 51 s on 16 vCPUs (Intel Xeon).", "r²SCAN single point with band energies (14 atoms, 192 k-points, bands at 233 k-points): 59 s on 16 vCPUs (Intel Xeon).", "r²SCAN single point with density of states (14 atoms, 72 k-points, 576-point k-mesh for the density of states): 26 s on 16 vCPUs (Intel Xeon).", "r²SCAN+SOC single point with density of states (14 atoms, 72 k-points, 576-point k-mesh for the density of states): 1.8 min on 16 vCPUs (Intel Xeon).", "Together these used 3.0 vCPU-hours."]}}